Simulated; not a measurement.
{"formula": "Hf2TiNi3PdAs4", "space_group": "Pm", "property": "Bader charges", "method": {"name": "r²SCAN, with Bader's analysis of the density", "program": "our DFT code", "known_error": "In our tests on over 100 crystals, our DFT code's and VASP's mean charges of an element differed by 0.01 e in the median, and by about 0.3 e at most, in perchlorates, where our DFT code's match a calculation with all the electrons."}, "notes": ["Sites are numbered by element in the order of the structure's list, and are given only where an element's atoms differ by 0.05 e or more.", "A Bader charge is not an oxidation state: in a salt it's usually smaller, and in an alloy it also counts how the atoms share the space.", "Our own script averages the atoms' charges, and gives any maximum of the density on a bond between two like atoms of a non-metal or metalloid to those atoms.", "Electrons between the atoms, as in an electride, count as an atom's unless the density has a maximum there.", "The values leave out spin–orbit coupling."], "values": {"mean_charges_e": {"Hf": 1.67, "Ti": 1.43, "Ni": -0.17, "Pd": -0.62, "As": -0.91}, "charges_of_unlike_sites_e": {"Hf1": 1.65, "Hf2": 1.7, "Ni1": -0.12, "Ni2": -0.14, "Ni3": -0.26, "As1": -0.67, "As2": -0.93, "As3": -1.11, "As4": -0.92}, "mean_basin_volumes_Å3": {"Hf": 13.4, "Ti": 10.3, "Ni": 13.0, "Pd": 16.8, "As": 20.2}}, "structure": {"cell": {"a": 6.332, "b": 3.765, "c": 7.29, "beta": 90.88}, "sites": [["Hf", "1a", 0, 0, 0], ["Hf", "1b", 0.0683, 0.5, 0.3729], ["Ti", "1a", 0.509, 0, 0.8646], ["Ni", "1a", 0.3992, 0, 0.241], ["Ni", "1a", 0.9064, 0, 0.6224], ["Ni", "1b", 0.6914, 0.5, 0.1206], ["Pd", "1b", 0.1731, 0.5, 0.7458], ["As", "1a", 0.3246, 0, 0.553], ["As", "1a", 0.7665, 0, 0.3155], ["As", "1b", 0.3127, 0.5, 0.0677], ["As", "1b", 0.767, 0.5, 0.7882]], "relaxed_in": "r²SCAN", "starting_structure": "a calculated one from the Open Quantum Materials Database"}, "ground_state": {"method": "r²SCAN", "program": "our DFT code", "energy_above_hull_meV_per_atom": 24, "magnetic_order": "none"}, "run_times": {"this_property": ["Our DFT code, r²SCAN single point with Bader charges (11 atoms, 512 k-points): 39 s on 16 vCPUs (AMD EPYC)."]}}